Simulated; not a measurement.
{"property": "capture of carriers at a defect's level", "host": "monoclinic HfO₂", "formula": "HfO2", "space_group": "P2_1/c", "defect": "La on a site of Hf next to a vacancy of O", "symbol": "La_Hf–v_O", "level": "(0/-1)", "lies_on": "site 2 of O's 2 kinds (3 Hf at a mean 2.08 Å in the crystal)", "series": ["Capture at the levels of La_Hf–v_O in monoclinic HfO₂", "Capture at the (0/-1) level of La_Hf in monoclinic HfO₂, alone and with a neighbouring defect", "Capture at the (0/-1) level of v_O in monoclinic HfO₂, alone and with a neighbouring defect"], "method": "Every value is calculated by DFT, and not measured, in our plane-wave PAW DFT code. Each is under its method's name: the screened hybrid HSE06; DD-r²SCAN, which is r²SCAN with a share of 1/ε∞ = 0.22 of unscreened exact exchange; the middle-range hybrid HISS; or plain r²SCAN, whose gap is too narrow. The cell has 144 sites, on r²SCAN's lattice, with one mean-value k-point and smooth cutoffs centred on 510 eV (HSE06 and HISS) and 540 eV (DD-r²SCAN and r²SCAN). Each charge's start came from a search of many sites, shapes and spins in r²SCAN and HSE06, on an earlier build. HSE06 relaxed those starts. To find two states that a downhill path joins, one charge's structure is then given the other charge and relaxed. Each method relaxed both states at those spins, and followed each along the line through the minima, with closed shells kept unpolarised. Lower electronic states were searched for at both minima's structures, and not at the other points. The points take a looser SCF tolerance than the default, which moved a test's energy by under 0.2 meV. Where the carrier leaves its orbital on the defect, the difference of the two curves is extended as a straight line. Levels have Kumagai and Oba's correction (Phys. Rev. B 89, 195205), and count from that method's own band edges. The ions beyond the cell are added, as a second vibration that a point charge displaces, to the relaxation energies, Huang–Rhys factors, light, barriers and cross-sections. Cross-sections follow Alkauskas, Yan and Van de Walle (Phys. Rev. B 90, 075202), on each method's anharmonic curves. All take HSE06's electron–phonon coupling with the bands within 26 meV of the edge, uncorrected for the cell's charge, and a point charge's Sommerfeld factor at HSE06's harmonic mean mass. That analysis is by our own code. There is no spin–orbit coupling, dispersion term, vibrational entropy or narrowing of the gap by vibrations.", "lab_check": {"result": "This kind missed most of the marks that were set before it was compared with measurements. Only its levels passed. The figures are HSE06's, mostly for Si, Ge and GaN, and no gate oxide or silicon nitride was checked.", "levels": "Passed in HSE06 and DD-r²SCAN, and missed in the other two. 55 of 57 were found, and missed by 0.13 eV on average (10% of the gap), and by up to 0.67. DD-r²SCAN's missed by 0.13, HISS's by 0.18 and r²SCAN's by 0.28. Differences within a host missed by 0.14 eV, which is 90% of their mean size, though those over 0.2 eV had the right sign in 93% of pairs. The only three in oxides (Ga₂O₃ and ZnO) were all about 0.4 eV too shallow (34 to 71% of their depth). HSE06's gaps of GaN and AlN are 8% too narrow, and the other hybrids' 5 to 16% too wide. Oxides' gaps may be further off.", "relaxation_energies": "Missed. 20 were too large by 0.17 eV on average (53% of the measured mean), as an offset and not a factor, and the other hybrids' were larger still. In GaN about 0.07 eV of that comes from how the measured ones are defined. Changes within a host were good to 28%, and those over 0.1 eV had the right sign in 96% of pairs. Ten phonon energies were 37% too low, largely as they leave out the ions beyond the cell.", "light": "Missed. All 16 energies were too low, by 0.45 eV on average (17%; DD-r²SCAN's missed by 12% and HISS's by 11%) and by up to 1.3 in ZnO, though changes over 0.2 eV within a host all had the right sign. Ten widths in GaN were within 11% on average, but their order was unreliable.", "cross_sections": "Missed badly. 30 of 44 got a value. The 16 that release under three times their relaxation energy were off by a median factor of 10, and by up to 10⁵. The other 14 were off by a median factor of about 6,000, and by up to 10¹⁰ or more, nearly all too low, as were all 7 at attractive centres.", "barriers": "Missed. The cross-sections' own had a value for only 11, which missed by 0.02 eV on average, or as much as their size. Of the 16 classical barriers on the curves, 8 were under 0.1 eV, and the rest were 0.12 to 2.3 eV. So a high barrier or a small cross-section here doesn't show that the real capture is slow."}, "known_error": "A random sample, of 69 levels of 25 defects, was repeated in HSE06 in a cell about twice as large, at one k-point. In gaps over 2 eV the levels moved by 0.3% of the gap on average, the relaxation energies by 1.5% of their mean and the barriers by 5% of theirs. In narrower gaps those were 1.3%, 7% and 27%, the last mostly in a few cases. Cross-sections typically moved under twofold, but at worst by over 10⁵ (in Ge). By the later, fuller set of those repeats, about one in nine distances between the minima, and one in seven Huang–Rhys factors, moved by 10% or more. Searching 26 crossings in all coordinates changed their barriers by about 20% of their mean, and lowered 5 by over 0.1 eV. In a small cell, VASP's HSE06 repeated 172 sums of the two relaxation energies to 0.3% of their mean in the wider gaps, and to 0.5% in the narrower. In one more it ended in another electronic state, and was 55% higher. A barrier that rests on an extended curve is rough. Searching 61 defects again, with three times the random moves, found a lower state at 7 of their 183 stable charges (4%).", "definitions": "Q is the mass-weighted distance along the straight line from the higher charge's minimum (x = 0) to the lower's (x = 1). A charge's relaxation energy is its energy at the other's structure above its own minimum. Its phonon energy is from the cell's curvature along Q about that minimum, and its Huang–Rhys factor counts the phonons in its relaxation. A barrier on the curves is the least classical energy at which the two states meet, with the carrier at its band's edge. Tunnelling or a crossing off the line can make a real activation energy far lower, and a repulsive centre's field adds to it. Marcus's is (released − λ)²/4λ, for the mean relaxation energy λ, where the two are within twofold. A capture is inverted if it releases more than the final charge's relaxation energy. Light's energies are vertical ones, between the level and that band's edge. They're given where they lie in the gap and both charges keep the carrier on the defect, and don't show that it glows. A width is at half height, for a Gaussian. It takes one vibration along the line for all those in the cell, and so is narrower than they would give wherever soft and stiff ones both take part. A cross-section is for direct capture by many phonons alone, into one final structure, and is the coefficient over √(3kT/m), with the density-of-states mass. It leaves out capture through excited or hydrogen-like states, other vibrations, Auger capture and light, so a real one can be far larger. The carrier is taken to be in its band, though many oxides trap holes by themselves. A host's atom between the sites, with an empty site beside it, has sometimes just swung aside by about 1 Å, with its bonds whole. A small v is a vacancy.", "notes_with_values_in_HSE06_unless_they_name_another_method": ["In this host HSE06 traps a hole with no defect, about 0.11 eV from its band's edge. So a defect binds one only by as much as its level is deeper than that."], "band_gap_eV": {"HSE06": 5.72, "DD-r²SCAN": 6.58, "HISS": 6.58, "r²SCAN": 4.59}, "level_above_valence_band_eV": {"HSE06": 4.6, "DD-r²SCAN": 5.12, "HISS": 5.25, "r²SCAN": 3.87}, "distance_between_the_minima_u½Å": {"HSE06": 2.82, "DD-r²SCAN": 2.83, "HISS": 2.85, "r²SCAN": 2.72}, "longest_move_of_an_atom_Å": {"HSE06": 0.16, "DD-r²SCAN": 0.16, "HISS": 0.16, "r²SCAN": 0.15}, "part_of_each_relaxation_energy_from_ions_beyond_the_cell_eV": 0.28, "states": [{"charge": 0, "net_spin_μB": 1, "structure_in_HSE06": "One La lies on a 7-fold site of Hf, with 7 O at 2.23 to 3.12 Å. A 3-fold site of O is empty, 1.80 Å from the La.", "relaxation_energy_eV": {"HSE06": 0.96, "DD-r²SCAN": 0.98, "HISS": 1.02, "r²SCAN": 0.89}, "phonon_energy_meV": {"HSE06": 28, "DD-r²SCAN": 28, "HISS": 28, "r²SCAN": 27}, "Huang_Rhys_factor": {"HSE06": 28.0, "DD-r²SCAN": 29.0, "HISS": 29.0, "r²SCAN": 26.0}}, {"charge": -1, "net_spin_μB": 0, "structure_in_HSE06": "One La lies on a 7-fold site of Hf, with 7 O at 2.24 to 3.18 Å. A 3-fold site of O is empty, 1.80 Å from the La.", "relaxation_energy_eV": {"HSE06": 0.91, "DD-r²SCAN": 0.93, "HISS": 0.97, "r²SCAN": 0.82}, "phonon_energy_meV": {"HSE06": 26, "DD-r²SCAN": 26, "HISS": 27, "r²SCAN": 25}, "Huang_Rhys_factor": {"HSE06": 27.0, "DD-r²SCAN": 28.0, "HISS": 29.0, "r²SCAN": 25.0}}], "electron_capture": {"reaction": "La_Hf–v_O(0) + e⁻ → La_Hf–v_O(-1)", "centre": "neutral", "energy_released_eV": {"HSE06": 1.12, "DD-r²SCAN": 1.46, "HISS": 1.32, "r²SCAN": 0.71}, "barrier_on_the_curves_eV": {"HSE06": 0.01, "DD-r²SCAN": 0.09, "HISS": 0.04, "r²SCAN": 0.0}, "Marcus's_barrier_eV": {"HSE06": 0.01, "DD-r²SCAN": 0.07, "HISS": 0.03, "r²SCAN": 0.01}, "emitted_light_eV": {"HSE06": 0.21, "DD-r²SCAN": 0.53, "HISS": 0.35}, "absorbed_light_that_frees_the_carrier_eV": {"HSE06": 2.08, "DD-r²SCAN": 2.44, "HISS": 2.34, "r²SCAN": 1.6}, "doubts_on_the_cross_section": "The coupling along the line is very weak, as it is where symmetry forbids it, so other vibrations, or a band just past the edge, may carry the capture.", "direct_multiphonon_cross_section_at_300_K_cm²": {"HSE06": 9.3e-17, "DD-r²SCAN": 1.6e-17, "HISS": 5.2e-17, "r²SCAN": 1e-16}, "its_range_among_the_hybrids_in_decades": 0.8, "in_HSE06": {"coupling_eV_per_u½Å": 0.0023, "coupling_taken_at": "La_Hf–v_O(-1)", "Sommerfeld_factor_at_300_K": 1.0, "coefficient_at_300_K_cm³_per_s": 8.7e-10, "cross_section_cm²": {"150 K": 1.3e-16, "450 K": 7.6e-17}, "its_activation_energy_near_300_K_eV": -0.01}}, "hole_capture": {"reaction": "La_Hf–v_O(-1) + h⁺ → La_Hf–v_O(0)", "centre": "attractive", "energy_released_eV": {"HSE06": 4.6, "DD-r²SCAN": 5.12, "HISS": 5.25, "r²SCAN": 3.87}, "barrier_on_the_curves_eV": {"HSE06": "over 2.5", "DD-r²SCAN": "over 2.5", "HISS": "over 2.5", "r²SCAN": "over 2.5"}, "Marcus's_barrier_eV": {"HSE06": "over 2.5", "DD-r²SCAN": "over 2.5", "HISS": "over 2.5", "r²SCAN": "over 2.5"}, "emitted_light_eV": {"HSE06": 3.64, "DD-r²SCAN": 4.14, "HISS": 4.23, "r²SCAN": 2.98}, "its_width_at_0_K_eV": {"HSE06": 0.48, "DD-r²SCAN": 0.48, "HISS": 0.49, "r²SCAN": 0.47}, "absorbed_light_that_frees_the_carrier_eV": {"HSE06": 5.51, "DD-r²SCAN": 6.05, "HISS": 6.23}, "doubts_on_the_cross_section": "In HSE06 the capture releases over three times its relaxation energy, where one vibration gives far too little, and other routes usually take over. An attractive centre often captures much faster through its hydrogen-like states.", "direct_multiphonon_cross_section_at_300_K_cm²": {"HSE06": "under 1e-24", "DD-r²SCAN": "under 1e-24", "HISS": "under 1e-24", "r²SCAN": "under 1e-24"}, "in_HSE06": {"coupling_eV_per_u½Å": 0.0024, "coupling_taken_at": "La_Hf–v_O(0)", "Sommerfeld_factor_at_300_K": 15.0}}, "agreement_between_methods": {"the_level_lies": {"in the gap's upper half": "HSE06, DD-r²SCAN, HISS and r²SCAN"}, "the_lower_barrier_on_the_curves_is": {"the electron's": "HSE06, DD-r²SCAN, HISS and r²SCAN"}, "the_electron's_capture_is": {"inverted": "HSE06, DD-r²SCAN and HISS", "not inverted": "r²SCAN"}, "the_hole's_capture_is": {"inverted": "HSE06, DD-r²SCAN, HISS and r²SCAN"}, "range_of_λ_among_the_hybrids_as_percent_of_its_mean": 6}, "atoms_in_HSE06": {"orbital_that_takes_the_carrier": "By Löwdin's projections at x = 0.5 and one k-point, which can make like atoms differ, it has 28% on Hf1 (mostly d), 26% on Hf2 (mostly d) and 24% on La1 (mostly d), and 3% on the half of the atoms that is furthest from the defect.", "bonds_and_near_distances_that_change_most_Å_from_0_to_-1": ["Hf2–Hf1 3.560 → 3.330", "O12–Hf1 2.127 → 2.351", "La1–Hf1 3.738 → 3.586", "Hf2–O13 2.071 → 2.150", "Hf3–O5 2.192 → 2.123", "O12–Hf4 2.290 → 2.223", "Hf2–La1 3.337 → 3.278", "Hf2–O11 2.237 → 2.289", "O6–La1 3.124 → 3.176"], "shortest_distances_between_a_vacancy's_neighbours_Å": ["Hf–La 3.34 → 3.28 (3.31 in the perfect crystal)", "Hf–Hf 3.56 → 3.33 (3.41 in the perfect crystal)", "La–Hf 3.74 → 3.59 (3.91 in the perfect crystal)"], "columns": "atom | place at x = 0, in Å from the defect's middle | move to x = 1, in Å | moments at x = 0 and 1, in μB | Bader charges likewise", "nearest_atoms": ["La1 | 0.76 0.45 0.17 | -0.01 -0.01 0.01 | 0.23 0.00 | 2.04 2.02", "Hf1 | -2.01 -2.03 0.53 | 0.07 0.12 -0.08 | 0.25 0.00 | 2.54 2.11", "O1 | -0.26 2.30 0.86 | 0.01 0.03 0.00 | 0.00 0.00 | -1.35 -1.35", "Hf2 | -1.58 0.23 -2.19 | 0.02 -0.06 0.06 | 0.26 0.00 | 2.46 2.31", "O2 | 1.78 -0.99 1.64 | 0.00 -0.01 0.01 | 0.00 0.00 | -1.39 -1.40", "O3 | 0.12 1.27 -1.94 | 0.01 0.00 0.00 | 0.01 0.00 | -1.36 -1.36", "O4 | 2.15 -1.05 -1.14 | 0.01 0.00 0.00 | 0.00 0.00 | -1.40 -1.40", "O5 | -2.99 -0.94 -1.07 | -0.13 0.00 -0.05 | 0.05 0.00 | -1.45 -1.43", "O6 | -1.05 -1.10 2.19 | -0.02 -0.04 0.05 | 0.02 0.00 | -1.40 -1.39", "O7 | 2.12 1.71 1.83 | 0.01 0.01 0.02 | 0.01 0.00 | -1.40 -1.40", "O8 | 2.55 1.77 -0.94 | 0.01 0.01 0.00 | 0.00 0.00 | -1.40 -1.40", "O9 | -0.18 -2.93 0.72 | 0.01 -0.02 0.02 | 0.01 0.00 | -1.38 -1.38", "O10 | -0.35 -1.33 -2.72 | 0.01 0.00 -0.05 | 0.02 0.00 | -1.38 -1.38", "O11 | -2.57 1.75 -0.89 | -0.04 0.03 0.00 | 0.02 0.00 | -1.42 -1.42", "O12 | -2.99 -3.49 1.73 | -0.05 -0.05 0.02 | 0.01 0.00 | -1.40 -1.41", "O13 | -2.19 1.68 -3.54 | 0.00 0.00 0.02 | 0.01 0.00 | -1.40 -1.41", "Hf3 | -3.73 -2.41 -2.52 | -0.01 0.00 -0.01 | 0.01 0.00 | 2.77 2.76", "Hf4 | -4.18 -4.57 0.10 | 0.02 0.02 0.01 | 0.00 0.00 | 2.77 2.77"]}, "curves_in_HSE06": {"columns": "x | Q in u½Å | the cell's energy in eV above its own minimum, of La_Hf–v_O(0) | of La_Hf–v_O(-1). Brackets mark a point that the curve leaves out, as one charge's electrons are changing their state there or before it, and a dash one that wasn't obtained.", "points": ["-1.71 | -4.82 | 2.631 | –", "-1.30 | -3.68 | 1.429 | (3.011)", "-0.89 | -2.50 | 0.621 | (2.115)", "-0.45 | -1.26 | 0.150 | 1.286", "0.00 | 0.00 | 0.000 | 0.624", "0.25 | 0.70 | 0.044 | 0.353", "0.50 | 1.41 | 0.173 | 0.158", "0.75 | 2.11 | 0.385 | 0.040", "1.00 | 2.82 | 0.677 | 0.000", "1.47 | 4.14 | 1.440 | 0.145", "1.95 | 5.50 | 2.517 | 0.609", "2.43 | 6.85 | 3.889 | 1.410", "2.92 | 8.23 | 5.618 | 2.612"]}, "host_crystal": {"primitive_cell_Å": ["5.1136 0.0000 -0.0068", "0.0000 5.1816 0.0000", "-0.8647 0.0000 5.2237"], "supercell_matrix": [[-1, 2, -1], [1, 2, 1], [2, -1, -1]], "nearest_image_Å": 12.4, "means_over_directions_in_r²SCAN": {"optical_permittivity": 4.55, "static_permittivity": 17.6, "mean_longitudinal_optical_phonon_meV": 83}, "masses_of_one_band_and_valley_in_HSE06": {"electron": {"density_of_states": 1.6, "harmonic_mean": 1.3}, "hole": {"density_of_states": 3.1, "harmonic_mean": 2.7}}}, "run_times": ["HSE06 relaxation and search for lower electronic states in our DFT code, 3 runs (143 atoms): 30 to 35 s each on one H100.", "HSE06 in our DFT code: both charges' relaxations, the points of both curves, and the searches for lower electronic states (143 atoms): 238 s on one H100.", "HSE06 relaxation of the perfect supercell, and band edges in the primitive cell, in our DFT code (144 atoms): 19 s on one H200.", "HSE06 electron–phonon couplings with the band edges in our DFT code (143 atoms): 166 s on one H100.", "DD-r²SCAN in our DFT code: both charges' relaxations, the points of both curves, and the searches for lower electronic states (143 atoms): 299 s on one H100.", "DD-r²SCAN relaxation of the perfect supercell, and band edges in the primitive cell, in our DFT code (144 atoms): 17 s on one H200.", "HISS in our DFT code: both charges' relaxations, the points of both curves, and the searches for lower electronic states (143 atoms): 354 s on one H100.", "HISS relaxation of the perfect supercell, and band edges in the primitive cell, in our DFT code (144 atoms): 49 s on one H200.", "r²SCAN in our DFT code: both charges' relaxations, the points of both curves, and the searches for lower electronic states (143 atoms): 1,410 s on 32 vCPUs (AMD EPYC).", "r²SCAN relaxation of the perfect supercell, and band edges in the primitive cell, in our DFT code (144 atoms): 20 s on 32 vCPUs (AMD EPYC)."]}